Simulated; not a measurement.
{"formula": "FeH2Br5", "space_group": "P2_1/m", "property": "Bader charges", "method": {"name": "r²SCAN+U+rVV10 (U = 2.5 eV on Fe), with Bader's analysis of the density", "program": "our DFT code", "known_error": "In our tests on over 100 crystals, our DFT code's and VASP's mean charges of an element differed by 0.01 e in the median, and by about 0.3 e at most, in perchlorates, where our DFT code's match a calculation with all the electrons."}, "notes": ["Sites are numbered by element in the order of the structure's list, and are given only where an element's atoms differ by 0.05 e or more.", "A Bader charge is not an oxidation state: in a salt it's usually smaller, and in an alloy it also counts how the atoms share the space.", "Our own script averages the atoms' charges, and gives any maximum of the density on a bond between two like atoms of a non-metal or metalloid to those atoms.", "The remaining notes are on the crystal's structure and ground state.", "In our tests on five chlorides and bromides, the gap in r²SCAN with a U was up to 1.5 eV too narrow.", "r²SCAN+U+rVV10 can choose the wrong magnetic order, or give one to a crystal that really has none."], "caution": "The crystal's structure or ground state is in some doubt; see the notes after the results.", "values": {"mean_charges_e": {"Fe": 1.4, "H": 0.17, "Br": -0.35}, "charges_of_unlike_sites_e": {"Br1": -0.49, "Br2": -0.17, "Br3": -0.45}, "mean_basin_volumes_Å3": {"Fe": 12.6, "H": 5.9, "Br": 39.6}}, "structure": {"cell": {"a": 3.895, "b": 14.394, "c": 8.562, "beta": 103.79}, "sites": [["Fe", "2e", -0.1001, 0.25, 0.2816], ["H", "4f", 0.6014, 0.5904, 0.276], ["Br", "2e", 0.3068, 0.25, 0.1028], ["Br", "4f", 0.2809, 0.5757, 0.1562], ["Br", "4f", -0.0324, 0.1168, 0.4315]], "relaxed_in": "r²SCAN+U+rVV10 (U = 2.5 eV on Fe)", "starting_structure": "a calculated one from the Alexandria database"}, "ground_state": {"method": "r²SCAN+U+rVV10", "program": "our DFT code", "energy_above_hull_meV_per_atom": 71, "magnetic_order": "antiferromagnetic"}, "notes_on_the_results": {"notes": ["The basins leave out 5% of the cell, where the density is under 0.001 electrons per bohr³.", "The remaining notes are on the crystal's structure and ground state.", "The crystal's relaxation moved far from the starting structure."]}, "run_times": {"this_property": ["Our DFT code, r²SCAN+U+rVV10 single point with Bader charges (32 atoms, 48 k-points, spin-polarised): 72 s on 16 vCPUs (Intel Xeon)."]}}